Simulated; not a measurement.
{"material": "AlN with Er on 50% of the cation sites, stress-free", "series": ["AlN with 24 X on cation sites, in a cell of 48 formula units, stress-free: the element X changes", "AlN with n Er on cation sites, in a cell of 48 formula units, stress-free: the number n changes"], "method": "Plane-wave PAW DFT in our DFT code, with static nuclei, in a neutral periodic cell of 48 formula units, Al24Er24N48. Structures were searched with the learned potential PET-MAD, which also proposed the steps, and relaxed on r²SCAN+rVV10's forces at the k-point (¼, ¼, ¼). Values in r²SCAN, PBEsol and LDA are each relaxed again in that functional, on its own lattice, and HSE06's are single points on the r²SCAN+rVV10 structures. Energies, gaps and charges are taken on four k-points that include Γ, after a search for lower electronic states, which also tries spin in the main method, and in the others if the gap is narrow. A gap is between the last filled and the first empty level there, a defect's included. The smooth cutoff is centred at 570 eV, or 510 eV in HSE06. The cell's size and c/a are free, and it keeps its hexagonal or cubic shape. The cations are in one fixed quasi-random arrangement. The 4f shell of Er is held in the core. Coordinations are Hoppe's effective ones, with their weighted bond lengths. The layered structure is the wurtzite's own cell, relaxed with each column's mean buckling held at zero, so it needn't be a minimum. Rock salt and zinc blende have a quasi-random arrangement of their own. Two cells' levels are lined up by the mean electrostatic potential at their N atoms. There is no vibrational, surface or interface energy.", "known_errors": ["The checks against measurements give mean differences, for r²SCAN+rVV10 unless another method is named. Our marks were set beforehand. A value's is in brackets, and changes between compositions or stresses have to be within 50% of their size, with 80% going the right way.", "The lattice constant a, against AlScN and GaScN films: 0.8% off on 13 values (mark 1%); the changes are 31% off; 9 of 9 go the right way. This met our marks.", "The ratio c/a, against AlScN, AlBN, GaScN and ZnMgO films: 0.9% off on 20 values (mark 1.5%); the changes are 33% off; 12 of 12 go the right way. This met our marks.", "The HSE06 gap, against AlScN, AlBN, AlYN and ZnMgO films: 12% off on 13 values (mark 10%); the changes are 39% off; 7 of 8 go the right way. This missed our marks.", "The dopant's share past which rock salt is lower than wurtzite, against where it first appears in films: 33% off on 4 values (mark 25%). This missed our marks. It's 49% against 35 to 40% in AlScN, 37% against 58% in ZnMgO, and 19% against 30% in AlCrN.", "Other dopants weren't checked, nor the effects of vacancies or strain.", "VASP's r²SCAN+rVV10 differs by 1% on 7 energies (of 339 meV per formula unit on average).", "In undoped crystals, on 33 energies (of 350 meV per formula unit on average), the differences from the RPA are 3% for r²SCAN+rVV10, 5% for r²SCAN, 9% for PBEsol, 6% for LDA and 4% for HSE06.", "A doped cell's stress-free phases are searched twice, the second time harder. So a lower form may remain.", "Another quasi-random arrangement of the dopants changed 36 energies between phases by 5% on average, and 27 meV per formula unit at most."], "energy_over_the_wurtzite_phase_meV_per_formula_unit": {"layered hexagonal (held flat)": {"r²SCAN+rVV10": 138.4, "r²SCAN": 146.2, "PBEsol": 108.4, "LDA": 106.9, "HSE06": 140.9, "methods_agree_on_the_sign": "yes"}, "rock salt": {"r²SCAN+rVV10": 195.7, "r²SCAN": 233.8, "PBEsol": 146.1, "LDA": 134.1, "HSE06": 225.6, "methods_agree_on_the_sign": "yes"}, "zinc blende": {"r²SCAN+rVV10": 154.3, "r²SCAN": 152.5, "PBEsol": 145.4, "LDA": 149.3, "HSE06": 159.3, "methods_agree_on_the_sign": "yes"}}, "lowest_of_these": {"r²SCAN+rVV10": "wurtzite", "r²SCAN": "wurtzite", "PBEsol": "wurtzite", "LDA": "wurtzite", "HSE06": "wurtzite"}, "changes": {"from": "AlN, stress-free", "the layered hexagonal (held flat) phase's energy over the wurtzite phase's, in meV per formula unit": {"r²SCAN+rVV10": -79.0, "r²SCAN": -81.2, "PBEsol": -76.3, "LDA": -74.3, "HSE06": -75.0, "methods_agree_on_the_sign": "yes"}, "the rock salt phase's energy over the wurtzite phase's, in meV per formula unit": {"r²SCAN+rVV10": -105.2, "r²SCAN": -108.4, "PBEsol": -62.6, "LDA": -59.9, "HSE06": -64.8, "methods_agree_on_the_sign": "yes"}, "the zinc blende phase's energy over the wurtzite phase's, in meV per formula unit": {"r²SCAN+rVV10": 106.4, "r²SCAN": 104.2, "PBEsol": 100.9, "LDA": 104.2, "HSE06": 107.0, "methods_agree_on_the_sign": "yes"}, "the wurtzite phase's gap, in eV": {"r²SCAN+rVV10": -2.07, "r²SCAN": -2.02, "PBEsol": -1.68, "LDA": -2.01, "HSE06": -2.09, "methods_agree_on_the_sign": "yes"}, "the wurtzite phase's last filled and first empty levels, in eV": {"HSE06": [0.39, -1.7]}}, "phases": {"wurtzite": {"search": "PET-MAD relaxed 51 starts, of which 51 kept this phase, and r²SCAN+rVV10 refined 2.", "r²SCAN+rVV10": {"a_A": 3.486, "c_A": 5.128, "c_over_a": 1.471, "mean_u": 0.4067, "least_and_most_buckling_of_a_column_A": [0.2, 0.69], "volume_per_cation_site_A3": 26.98, "by_element": {"Al": {"coordination": 3.9, "bond_A": 1.922, "bader_charge_e": 2.48}, "Er": {"coordination": 4.1, "bond_A": 2.236, "bader_charge_e": 1.89}, "N": {"coordination": 3.4, "bond_A": 2.018, "bader_charge_e": -2.19}}}, "r²SCAN": {"a_A": 3.489, "c_A": 5.156}, "PBEsol": {"a_A": 3.488, "c_A": 5.107}, "LDA": {"a_A": 3.461, "c_A": 5.052}, "gap_eV": {"r²SCAN+rVV10": 2.82, "r²SCAN": 2.88, "PBEsol": 2.43, "LDA": 2.41, "HSE06": 3.54}}, "layered hexagonal (held flat)": {"r²SCAN+rVV10": {"a_A": 3.618, "c_A": 4.65, "c_over_a": 1.285, "mean_u": 0.5, "least_and_most_buckling_of_a_column_A": [0.0, 0.0], "volume_per_cation_site_A3": 26.35, "by_element": {"Al": {"coordination": 3.8, "bond_A": 1.965, "bader_charge_e": 2.48}, "Er": {"coordination": 4.7, "bond_A": 2.26, "bader_charge_e": 1.9}, "N": {"coordination": 3.7, "bond_A": 2.07, "bader_charge_e": -2.19}}}, "r²SCAN": {"a_A": 3.625, "c_A": 4.667}, "PBEsol": {"a_A": 3.624, "c_A": 4.619}, "LDA": {"a_A": 3.594, "c_A": 4.574}, "gap_eV": {"r²SCAN+rVV10": 1.54, "r²SCAN": 1.58, "PBEsol": 1.17, "LDA": 1.1, "HSE06": 2.18}, "last_filled_and_first_empty_levels'_shifts_from_the_wurtzite_phase_eV": {"HSE06": [0.89, -0.46]}}, "rock salt": {"search": "PET-MAD relaxed 59 starts, of which 58 kept this phase, and r²SCAN+rVV10 refined 5.", "r²SCAN+rVV10": {"a_A": 4.55, "volume_per_cation_site_A3": 23.55, "by_element": {"Al": {"coordination": 4.6, "bond_A": 2.038, "bader_charge_e": 2.48}, "Er": {"coordination": 5.6, "bond_A": 2.335, "bader_charge_e": 1.92}, "N": {"coordination": 4.5, "bond_A": 2.148, "bader_charge_e": -2.2}}}, "r²SCAN": {"a_A": 4.589}, "PBEsol": {"a_A": 4.532}, "LDA": {"a_A": 4.492}, "gap_eV": {"r²SCAN+rVV10": 1.63, "r²SCAN": 1.84, "PBEsol": 1.09, "LDA": 0.99, "HSE06": 2.31}, "last_filled_and_first_empty_levels'_shifts_from_the_wurtzite_phase_eV": {"HSE06": [0.65, -0.59]}}, "zinc blende": {"search": "PET-MAD relaxed 51 starts, of which 51 kept this phase, and r²SCAN+rVV10 refined 2.", "r²SCAN+rVV10": {"a_A": 4.77, "volume_per_cation_site_A3": 27.14, "by_element": {"Al": {"coordination": 4.0, "bond_A": 1.934, "bader_charge_e": 2.47}, "Er": {"coordination": 4.0, "bond_A": 2.216, "bader_charge_e": 1.86}, "N": {"coordination": 3.4, "bond_A": 2.02, "bader_charge_e": -2.17}}}, "r²SCAN": {"a_A": 4.781}, "PBEsol": {"a_A": 4.77}, "LDA": {"a_A": 4.727}, "gap_eV": {"r²SCAN+rVV10": 2.74, "r²SCAN": 2.77, "PBEsol": 2.25, "LDA": 2.37, "HSE06": 3.43}, "last_filled_and_first_empty_levels'_shifts_from_the_wurtzite_phase_eV": {"HSE06": [-0.08, -0.2]}}}, "r²SCAN+rVV10_structure_of_the_wurtzite_phase": {"cell_A": [[10.457, 0.0, 0.0], [0.0, 12.074, 0.0], [0.0, 0.0, 10.256]], "fractional_positions": {"Al": "0.9945 0.0087 0.9993; 0.1635 0.2401 0.9967; 0.9959 0.0252 0.5061; 0.1393 0.2587 0.5119; 0.9914 0.1778 0.7569; 0.1492 0.4063 0.7589; 0.9881 0.6625 0.2674; 0.9872 0.4832 0.5202; 0.9925 0.6547 0.7467; 0.3395 0.1836 0.2670; 0.5042 0.4108 0.2658; 0.5194 0.2542 0.5083; 0.5224 0.9248 0.2638; 0.5133 0.9287 0.7506; 0.8317 0.2515 0.9890; 0.6762 0.0148 0.5091; 0.8343 0.2507 0.5197; 0.6768 0.1693 0.7481; 0.8269 0.4101 0.7501; 0.6647 0.4895 0.9990; 0.8338 0.9160 0.2740; 0.6809 0.4891 0.5129; 0.8315 0.6949 0.5158; 0.6840 0.6538 0.7625", "Er": "0.9939 0.1658 0.2394; 0.1524 0.4086 0.2391; 0.9826 0.4929 0.9787; 0.1532 0.7526 0.0056; 0.1564 0.9301 0.2407; 0.1410 0.7550 0.4895; 0.1613 0.9288 0.7502; 0.3449 0.0155 0.0094; 0.5060 0.2556 0.9941; 0.3452 0.0113 0.4789; 0.3290 0.1757 0.7240; 0.5088 0.4209 0.7321; 0.3311 0.4887 0.9986; 0.5091 0.7530 0.9798; 0.3370 0.6697 0.2575; 0.3230 0.4799 0.4896; 0.5250 0.7553 0.5097; 0.3236 0.6654 0.7354; 0.6920 0.0014 0.9883; 0.6648 0.1619 0.2534; 0.8224 0.4185 0.2564; 0.8441 0.7567 0.0014; 0.6710 0.6643 0.2397; 0.8407 0.9131 0.7086", "N": "0.9681 0.9938 0.1844; 0.1853 0.2297 0.1842; 0.9898 0.1784 0.4567; 0.1287 0.4057 0.4528; 0.0024 0.0343 0.6883; 0.1346 0.2611 0.6949; 0.9969 0.1695 0.9506; 0.1551 0.3914 0.9497; 0.9856 0.5210 0.1918; 0.1440 0.7439 0.2358; 0.9796 0.6341 0.4540; 0.1445 0.9411 0.4575; 0.9927 0.4911 0.7129; 0.1356 0.7476 0.7076; 0.9976 0.6637 0.9257; 0.1571 0.9373 0.9780; 0.3661 0.0212 0.2365; 0.4877 0.2607 0.2150; 0.3316 0.2032 0.4635; 0.5294 0.4084 0.4609; 0.3545 0.9906 0.6997; 0.5254 0.2439 0.6945; 0.3200 0.1829 0.9364; 0.5136 0.4272 0.9407; 0.3446 0.4856 0.2363; 0.5028 0.7747 0.2104; 0.3348 0.6694 0.4818; 0.5365 0.9311 0.4479; 0.3038 0.4821 0.7125; 0.5321 0.7528 0.7285; 0.3274 0.6660 0.9608; 0.5111 0.9279 0.9316; 0.6794 0.9812 0.2060; 0.8273 0.2547 0.1727; 0.6759 0.1728 0.4677; 0.8320 0.4059 0.4756; 0.6609 0.0136 0.6976; 0.8328 0.2518 0.7049; 0.6860 0.1744 0.9347; 0.8057 0.4016 0.9366; 0.6412 0.4869 0.1847; 0.8524 0.7609 0.2237; 0.6821 0.6382 0.4520; 0.8390 0.9448 0.4628; 0.6913 0.5065 0.6948; 0.8347 0.7211 0.6928; 0.6825 0.6428 0.9518; 0.8679 0.9228 0.9216"}}, "run_times": ["one phase's search with PET-MAD, and its r²SCAN+rVV10 relaxations in our DFT code, 3 runs (96 atoms): 210 to 288 s each on 4 vCPUs (AMD EPYC).", "one phase's search with PET-MAD, and its r²SCAN+rVV10 relaxations in our DFT code, 3 runs (96 atoms): 261 to 695 s each on 8 vCPUs (AMD EPYC).", "one route's r²SCAN+rVV10 relaxations and elastic bands in our DFT code, with starts and steps from PET-MAD (96 atoms): 1,310 s on 4 vCPUs (AMD EPYC).", "r²SCAN+rVV10 single points in our DFT code, with a search for lower electronic states and Bader charges (96 atoms): 359 s on 16 vCPUs (AMD EPYC).", "the phases, bands and saddle relaxed again in r²SCAN, in our DFT code, with steps from PET-MAD (96 atoms): 986 s on 8 vCPUs (AMD EPYC).", "r²SCAN single points in our DFT code, with a search for lower electronic states (96 atoms): 191 s on 16 vCPUs (AMD EPYC).", "the phases, bands and saddle relaxed again in PBEsol, in our DFT code, with steps from PET-MAD (96 atoms): 554 s on 8 vCPUs (AMD EPYC).", "PBEsol single points in our DFT code, with a search for lower electronic states (96 atoms): 132 s on 16 vCPUs (AMD EPYC).", "the phases, bands and saddle relaxed again in LDA, in our DFT code, with steps from PET-MAD (96 atoms): 518 s on 8 vCPUs (AMD EPYC).", "LDA single points in our DFT code, with a search for lower electronic states (96 atoms): 107 s on 16 vCPUs (AMD EPYC).", "HSE06 single points in our DFT code, with a search for lower electronic states (96 atoms): 83 s on one H200."]}